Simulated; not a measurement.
{"formula": "Cs6AuH5", "space_group": "C2/m", "property": "relaxed structure and formation energy", "method": {"name": "r²SCAN+rVV10", "program": "dft"}, "notes": ["A learned potential took the relaxation's first steps, and DFT finished it. No distortion of lower symmetry was looked for, except any that an order of spins or orbitals brings, so the crystal may be unstable against one.", "The values with spin–orbit coupling rest on a further run, with no atom moved. All the others leave it out.", "The hull is built from a list of measured and predicted phases of these elements, in the same method. Most of those were relaxed by a learned potential and then loosely by DFT, which in a few left the potential's cell as it was.", "In our tests the cohesive energies of 22 transition metals missed by 0.4 eV per atom on average, and a compound carries its elements' errors in proportion.", "The formation energy leaves out zero-point energy, which matters with so much hydrogen.", "A label such as Cs1 counts that element's sites, in the structure's order.", "The formation energy is relative to bcc Cs, fcc Au and H₂ molecules.", "Our list of phases has no other structure of this formula, so none was compared.", "The gap in r²SCAN+rVV10 is typically 20 to 30% too narrow, by our tests."], "structure": {"cell": {"a": 7.932, "b": 13.709, "c": 7.894, "beta": 109.65}, "sites": [["Cs", "4i", 0.267, 0, 0.7304], ["Cs", "8j", 0.2308, 0.3199, 0.7411], ["Au", "2a", 0, 0, 0], ["H", "2d", 0, 0.5, 0.5], ["H", "4g", 0, 0.3316, 0], ["H", "4h", 0, 0.1622, 0.5]], "relaxed_in": "r²SCAN+rVV10", "before_relaxation": {"source": "a calculated one from the Alexandria database", "space_group": "C2/m", "cell": {"a": 8.074, "b": 13.985, "c": 8.022, "beta": 109.65}, "sites": [["Cs", "4i", 0.2659, 0, 0.7288], ["Cs", "8j", 0.2324, 0.32, 0.7436], ["Au", "2a", 0, 0, 0], ["H", "2d", 0, 0.5, 0.5], ["H", "4g", 0, 0.332, 0], ["H", "4h", 0, 0.1653, 0.5]]}}, "values": {"formation_energy_eV_per_atom": -0.267, "energy_above_hull_meV_per_atom": 37, "cohesive_energy_eV_per_atom": 1.95, "band_gap_eV": 2.29, "gap_is_direct": true, "least_direct_gap_eV": 2.29, "density_g_per_cm3": 4.11, "volume_Å3_per_atom": 33.68, "magnetic_order": "none", "formation_energy_with_spin_orbit_eV_per_atom": -0.257, "band_gap_with_spin_orbit_eV": 2.24, "least_direct_gap_with_spin_orbit_eV": 2.24, "dimensions_of_bonding": 3, "is_polar": false, "nearest_neighbours_Å": {"Cs–H": 3.0, "Cs–Au": 3.45}, "neighbours": {"Cs1": "5 H (1 at 3.00, 2 at 3.19 and 2 at 3.26 Å) and 1 Au at 3.47 Å", "Cs2": "5 H at 3.05 to 3.31 Å and 1 Au at 3.45 Å", "Au": "6 Cs (4 at 3.45 and 2 at 3.47 Å) [octahedron]", "H1": "6 Cs (2 at 3.00 and 4 at 3.27 Å)", "H2": "6 Cs (2 at 3.17, 2 at 3.18 and 2 at 3.26 Å)", "H3": "6 Cs (2 at 3.05, 2 at 3.19 and 2 at 3.31 Å)"}, "lowest_mixture_of_other_formulas": [{"formula": "CsH", "space_group": "Pm-3m", "share_of_atoms": 0.833, "formation_energy_eV_per_atom": -0.3, "structure_is_from": "the Materials Project"}, {"formula": "CsAu", "space_group": "Cmcm", "share_of_atoms": 0.167, "formation_energy_eV_per_atom": -0.321, "structure_is_from": "Alexandria"}], "energy_above_that_mixture_meV_per_atom": 37}, "notes_on_the_results": {"notes": ["The CsH in the mixture lies 7 meV per atom below a measured form, which is in space group Fm-3m (COD 9008622).", "The CsAu in the mixture lies 4 meV per atom below a measured form, which is in space group Pm-3m (COD 1517937).", "The relaxed crystal is itself among the listed phases, one from Alexandria.", "No moments survive from a start with parallel spins.", "The band gap is direct, at Γ. The conduction bands are as low at the zone-boundary point k = (0.5, 0.5, −0.5), to within 0.01 eV. Here k is in the reciprocal axes of the conventional cell."], "on_the_method": {"known_error": "On compounds with a large volume per atom in our tests, it missed measured formation enthalpies by 0.06 eV per atom and volumes by 1.7% on average. Its competing phases and elements may have used any of our builds. Put on one zero, their energies agreed within 0.13 meV per atom in nine of ten, but about one magnetic run in fifty ended in another state."}}, "run_times": {"relaxation_and_ground_state": ["The learned potential PET-MAD, first guess at the structure, which DFT may not use (12 atoms): 11 s on 4 vCPUs (AMD EPYC).", "r²SCAN+rVV10 single point, 2 runs (12 atoms, 3×3×3 k-mesh): 16 s and 25 s (spin-polarised) on 4 vCPUs (Intel Xeon).", "r²SCAN+rVV10 single point (12 atoms, 96 k-points): 4 s on 16 vCPUs (AMD EPYC).", "r²SCAN+rVV10 relaxation (12 atoms, 3×3×3 k-mesh, 6 steps): 11 s on 16 vCPUs (Intel Xeon).", "r²SCAN+rVV10 single point with band energies, 2 runs (12 atoms, 3×3×3 k-mesh): 9 s (bands at 80 k-points) and 13 s (bands at 44 k-points) on 16 vCPUs (Intel Xeon).", "r²SCAN+rVV10 single point with band energies (12 atoms, 3×3×3 k-mesh, bands at 15 k-points): 20 s on 4 vCPUs (Intel Xeon).", "r²SCAN+rVV10+SOC single point with band energies (12 atoms, 3×3×3 k-mesh, bands at 7 k-points): 12 s on 16 vCPUs (Intel Xeon).", "Together these used 18 vCPU-minutes."]}}